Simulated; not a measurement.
{"formula": "Sr4FeRuO8", "space_group": "Cmmm", "property": "infrared spectrum", "method": {"name": "r²SCAN+U (U = 2.5 eV on Fe), from the harmonic vibrations at Γ and the Born charges, with those charges from Berry phases, and with the electronic permittivity in HSE06", "program": "dft", "known_error": "In our tests of r²SCAN on 200 measured infrared and Raman lines of 41 crystals, half of the frequencies were within 1.6% and nine in ten within 7%, soft ones worst, but no intensity was compared with a measurement; none of those tests was on a magnet."}, "notes": ["In our tests HSE06's electronic permittivity was 5% below the measured one in MnO, and 7 to 25% below PBEsol+U's in four oxides.", "By symmetry, the optical modes are 6Ag + 5B1g + 2B2g + 5B3g, seen in Raman spectra alone; 7B1u + 6B2u + 7B3u, seen in infrared spectra alone; and Au, seen in neither.", "Only a few kinds of bond are examined in naming a mode's motion, so it may also stretch others.", "The magnetic order has less symmetry than the atoms, and the modes are averaged over its domains, so any splitting that it causes is left out.", "The lines are at their harmonic, transverse frequencies. Stability away from Γ wasn't calculated. Intensities are areas, averaged over directions and for a mole of the formula as it's written. A relative one has the largest as 100, and is null where symmetry forbids the line. Brackets give the direction of the field that is absorbed. Only the main shares of the kinetic energy are given.", "The remaining notes are on the crystal's structure and ground state.", "r²SCAN+U can choose the wrong magnetic order, or give one to a crystal that really has none."], "caution": "Some of these results are doubtful; see the notes after them.", "structure": {"cell": {"a": 5.532, "b": 12.564, "c": 5.535}, "sites": [["Sr", "4i", 0, 0.3545, 0], ["Sr", "4j", 0, 0.1439, 0.5], ["Fe", "2a", 0, 0, 0], ["Ru", "2c", 0.5, 0, 0.5], ["O", "4i", 0, 0.161, 0], ["O", "4j", 0, 0.3412, 0.5], ["O", "8o", 0.2532, 0, 0.2551]], "relaxed_in": "r²SCAN+U (U = 2.5 eV on Fe)", "starting_structure": "a calculated one from the Materials Project"}, "values": {"infrared_active_lines": 20, "strongest_line_cm-1": 357, "its_intensity_km_per_mol": 2361, "total_intensity_km_per_mol": 15673, "highest_polar_longitudinal_frequency_cm-1": 756, "lines": [{"frequency_cm-1": 69, "symmetry": "B3g", "relative_intensity": null, "raman_active": true, "kinetic_energy": "O 58%, Sr 42%"}, {"frequency_cm-1": 99, "symmetry": "B1g", "relative_intensity": null, "raman_active": true, "kinetic_energy": "Sr 69%, O 31%"}, {"frequency_cm-1": 109, "symmetry": "B3u (∥ a)", "relative_intensity": 4, "raman_active": false, "kinetic_energy": "Sr 90%"}, {"frequency_cm-1": 114, "symmetry": "B2g", "relative_intensity": null, "raman_active": true, "kinetic_energy": "O 100%"}, {"frequency_cm-1": 115, "symmetry": "B1g", "relative_intensity": null, "raman_active": true, "kinetic_energy": "Sr 92%"}, {"frequency_cm-1": 115, "symmetry": "B3g", "relative_intensity": null, "raman_active": true, "kinetic_energy": "Sr 92%"}, {"frequency_cm-1": 117, "symmetry": "B1u (∥ c)", "relative_intensity": 15, "raman_active": false, "kinetic_energy": "Sr 74%, O 19%"}, {"frequency_cm-1": 140, "symmetry": "B2u (∥ b)", "relative_intensity": 0, "raman_active": false, "kinetic_energy": "Sr 92%"}, {"frequency_cm-1": 144, "symmetry": "B3u (∥ a)", "relative_intensity": 30, "raman_active": false, "kinetic_energy": "Sr 48%, O 31%"}, {"frequency_cm-1": 144, "symmetry": "B3g", "relative_intensity": null, "raman_active": true, "kinetic_energy": "Sr 64%, O 36%"}, {"frequency_cm-1": 149, "symmetry": "B1u (∥ c)", "relative_intensity": 16, "raman_active": false, "kinetic_energy": "Sr 60%, O 20%"}, {"frequency_cm-1": 169, "symmetry": "Ag", "relative_intensity": null, "raman_active": true, "kinetic_energy": "Sr 100%"}, {"frequency_cm-1": 196, "symmetry": "B2u (∥ b)", "relative_intensity": 19, "raman_active": false, "kinetic_energy": "Sr 43%, Ru 33%, O 21%"}, {"frequency_cm-1": 201, "symmetry": "B1g", "relative_intensity": null, "raman_active": true, "kinetic_energy": "O 63%, Sr 37%"}, {"frequency_cm-1": 203, "symmetry": "Ag", "relative_intensity": null, "raman_active": true, "kinetic_energy": "Sr 100%"}, {"frequency_cm-1": 205, "symmetry": "B3u (∥ a)", "relative_intensity": 14, "raman_active": false, "kinetic_energy": "O 79%, Ru 19%"}, {"frequency_cm-1": 227, "symmetry": "B1u (∥ c)", "relative_intensity": 29, "raman_active": false, "kinetic_energy": "O 73%, Ru 18%"}, {"frequency_cm-1": 239, "symmetry": "B2u (∥ b)", "relative_intensity": 0, "raman_active": false, "kinetic_energy": "Fe 71%, Ru 16%"}, {"frequency_cm-1": 250, "symmetry": "B3u (∥ a)", "relative_intensity": 38, "raman_active": false, "kinetic_energy": "O 55%, Fe 44%"}, {"frequency_cm-1": 252, "symmetry": "B3g", "relative_intensity": null, "raman_active": true, "kinetic_energy": "O 99%"}, {"frequency_cm-1": 257, "symmetry": "B1g", "relative_intensity": null, "raman_active": true, "kinetic_energy": "O 98%"}, {"frequency_cm-1": 264, "symmetry": "B1u (∥ c)", "relative_intensity": 35, "raman_active": false, "kinetic_energy": "Fe 56%, O 42%"}, {"frequency_cm-1": 284, "symmetry": "B3u (∥ a)", "relative_intensity": 53, "raman_active": false, "kinetic_energy": "O 80%, Fe 19%"}, {"frequency_cm-1": 290, "symmetry": "B1u (∥ c)", "relative_intensity": 45, "raman_active": false, "kinetic_energy": "O 90%"}, {"frequency_cm-1": 299, "symmetry": "Au", "relative_intensity": null, "raman_active": false, "kinetic_energy": "O 100%"}, {"frequency_cm-1": 357, "symmetry": "B2u (∥ b)", "relative_intensity": 100, "raman_active": false, "kinetic_energy": "O 65%, Ru 21%"}, {"frequency_cm-1": 370, "symmetry": "B3g", "relative_intensity": null, "raman_active": true, "kinetic_energy": "O 100%"}, {"frequency_cm-1": 380, "symmetry": "B1g", "relative_intensity": null, "raman_active": true, "kinetic_energy": "O 99%"}, {"frequency_cm-1": 384, "symmetry": "B3u (∥ a)", "relative_intensity": 3, "raman_active": false, "kinetic_energy": "Ru 40%, O 39%, Fe 18%"}, {"frequency_cm-1": 388, "symmetry": "B1u (∥ c)", "relative_intensity": 2, "raman_active": false, "kinetic_energy": "O 46%, Ru 33%, Fe 17%"}, {"frequency_cm-1": 418, "symmetry": "Ag", "relative_intensity": null, "raman_active": true, "kinetic_energy": "O 100%"}, {"frequency_cm-1": 457, "symmetry": "B2u (∥ b)", "relative_intensity": 11, "raman_active": false, "kinetic_energy": "O 95%", "motion": "stretches Fe–O"}, {"frequency_cm-1": 459, "symmetry": "Ag", "relative_intensity": null, "raman_active": true, "kinetic_energy": "O 100%"}, {"frequency_cm-1": 486, "symmetry": "B2u (∥ b)", "relative_intensity": 55, "raman_active": false, "kinetic_energy": "O 92%", "motion": "stretches Ru–O"}, {"frequency_cm-1": 562, "symmetry": "Ag", "relative_intensity": null, "raman_active": true, "kinetic_energy": "O 100%", "motion": "stretches Ru–O"}, {"frequency_cm-1": 603, "symmetry": "B2g", "relative_intensity": null, "raman_active": true, "kinetic_energy": "O 100%", "motion": "stretches Ru–O and Fe–O"}, {"frequency_cm-1": 621, "symmetry": "B3u (∥ a)", "relative_intensity": 98, "raman_active": false, "kinetic_energy": "O 90%", "motion": "stretches Ru–O and Fe–O"}, {"frequency_cm-1": 621, "symmetry": "B1u (∥ c)", "relative_intensity": 98, "raman_active": false, "kinetic_energy": "O 90%", "motion": "stretches Ru–O and Fe–O"}, {"frequency_cm-1": 779, "symmetry": "Ag", "relative_intensity": null, "raman_active": true, "kinetic_energy": "O 100%", "motion": "stretches Ru–O and Fe–O"}]}, "ground_state": {"method": "r²SCAN+U", "program": "dft", "energy_above_hull_meV_per_atom": 0, "magnetic_order": "antiferromagnetic"}, "notes_on_the_results": {"notes": ["The second strongest line, at 621 cm⁻¹, is 98% as strong as the strongest, so a small error could make them change places.", "The Born charges, as means over directions and each element's atoms, are 2.49 for Sr, 4.92 for Fe, 6.08 for Ru and −2.62 for O. A line's dipole needn't follow from the mean Born charges, since their principal values run from 3.59 to 5.66 for Fe and from −4.98 to −1.35 for O.", "The remaining notes are on the crystal's structure and ground state.", "In its magnetic order, a distortion shifts atoms by up to 0.02 Å, which is averaged out in the structure that is given.", "The crystal has moments on Ru, which has no U, and in our tests on such compounds the gap in r²SCAN+U was typically a third of HSE06's.", "The ground state leaves out spin–orbit coupling, which is strong on Ru, and can change or remove the moments, and with them the order and any gap."]}, "run_times": {"this_property": ["r²SCAN+U finite-difference Γ-point phonons with their ground state (28 atoms, 60 k-points, spin-polarised): 34 min on 16 vCPUs (AMD EPYC).", "r²SCAN+U single point with Berry-phase polarisation, 53 runs (28 atoms, 168 k-points, spin-polarised): 50 s to 2.1 min each on 16 vCPUs (AMD EPYC), summing to 69 min.", "HSE06 single point (28 atoms, 24 k-points, spin-polarised): 86 s on 16 vCPUs (AMD EPYC).", "HSE06 DFPT permittivity and Born charges with their ground state (28 atoms, 24 k-points, further k-points of its own for the field's response, spin-polarised): 8.1 min on 32 vCPUs (AMD EPYC).", "Together these used 32 vCPU-hours."]}}